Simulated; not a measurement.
{"formula": "ScAm2TaO6", "space_group": "P2_1/c", "property": "Bader charges", "method": {"name": "r²SCAN, with Bader's analysis of the density", "program": "our DFT code", "known_error": "In our tests on over 100 crystals, our DFT code's and VASP's mean charges of an element differed by 0.01 e in the median, and by about 0.3 e at most, in perchlorates, where our DFT code's match a calculation with all the electrons."}, "notes": ["A Bader charge is not an oxidation state: in a salt it's usually smaller, and in an alloy it also counts how the atoms share the space.", "Our own script averages the atoms' charges, and gives any maximum of the density on a bond between two like atoms of a non-metal or metalloid to those atoms.", "The values leave out spin–orbit coupling.", "The remaining notes are on the crystal's structure and ground state.", "Rough estimates, from structures that learned potentials relaxed, put some other structures of this formula higher, and DFT didn't calculate them.", "Nearly all the compounds of Am from which the hull is built are copies of like elements' compounds, so a missing competing phase is likelier than usual.", "A partly filled 5f shell has several states in r²SCAN, and a calculation can end in one that is up to 0.1 eV per atom above the lowest, with another gap and another ranking of the magnetic orders. In our tests against measurement, r²SCAN bound trivalent americium too weakly, by about 0.8 eV for each Am atom, and tetravalent by 0.4. So it can make americium divalent where it really isn't.", "The ground state's moments on americium are the spins alone, without the orbital moments that spin–orbit coupling brings. In trivalent americium, the usual kind, the orbital moment cancels the spin, so americium may really have no moment.", "r²SCAN puts the filled 5f levels of americium too high and the empty ones too low, so the real gap may be much wider than r²SCAN's, as it was by 1.5 to 2 eV in our tests of three dioxides.", "With spin–orbit coupling a gap in r²SCAN is usually too narrow, so it needn't be nearer the real one than the gap without.", "r²SCAN can choose the wrong magnetic order, or give one to a crystal that really has none."], "values": {"mean_charges_e": {"Sc": 2.05, "Am": 1.66, "Ta": 2.87, "O": -1.37}, "mean_basin_volumes_Å3": {"Sc": 8.3, "Am": 19.1, "Ta": 9.1, "O": 12.5}}, "structure": {"cell": {"a": 5.676, "b": 5.73, "c": 9.826, "beta": 125.2}, "sites": [["Sc", "2a", 0, 0, 0], ["Am", "4e", 0.2613, 0.0387, 0.7497], ["Ta", "2d", 0.5, 0, 0.5], ["O", "4e", 0.178, 0.016, 0.2568], ["O", "4e", 0.2668, 0.7136, 0.0411], ["O", "4e", 0.3318, 0.2258, 0.0437]], "relaxed_in": "r²SCAN", "starting_structure": "a guess, made by putting other elements into another crystal's structure, with its cell estimated from like compounds, by learned potentials and a fit to DFT's volumes"}, "ground_state": {"method": "r²SCAN", "program": "our DFT code", "energy_above_hull_meV_per_atom": 0, "magnetic_order": "antiferromagnetic"}, "run_times": {"this_property": ["Our DFT code, r²SCAN single point with Bader charges (20 atoms, 150 k-points, spin-polarised): 1.8 min on 16 vCPUs (Intel Xeon)."]}}